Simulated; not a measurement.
{"formula": "Y2ZnSb4", "space_group": "P-4m2", "property": "relaxed structure and formation energy", "method": {"name": "r²SCAN+rVV10", "program": "dft"}, "notes": ["A learned potential took the relaxation's first steps, and DFT finished it. No distortion of lower symmetry was looked for, except any that an order of spins or orbitals brings, so the crystal may be unstable against one.", "The values with spin–orbit coupling rest on a further run, with no atom moved. All the others leave it out.", "The hull is built from a list of measured and predicted phases of these elements, in the same method. Most of those were relaxed by a learned potential and then loosely by DFT, which in a few left the potential's cell as it was.", "In our tests the cohesive energies of 22 transition metals missed by 0.4 eV per atom on average, and a compound carries its elements' errors in proportion.", "The states at the Fermi level are averaged over about 0.1 eV.", "A label such as Sb1 counts that element's sites, in the structure's order.", "The formation energy is relative to hcp Y (ferromagnetic in r²SCAN+rVV10, unlike the real metal; the moments lower that metal by about 40 meV per Y atom), hcp Zn and rhombohedral Sb.", "Our list of phases has no other structure of this formula, so none was compared."], "values": {"formation_energy_eV_per_atom": -0.798, "energy_above_hull_meV_per_atom": 28, "cohesive_energy_eV_per_atom": 3.88, "band_gap_eV": 0.0, "states_at_fermi_level_per_eV_per_atom": 0.3, "unenhanced_sommerfeld_coefficient_mJ_per_K2_per_mol_of_atoms": 0.71, "density_g_per_cm3": 6.66, "volume_Å3_per_atom": 26.02, "magnetic_order": "none", "formation_energy_with_spin_orbit_eV_per_atom": -0.801, "band_gap_with_spin_orbit_eV": 0.0, "states_at_fermi_level_with_spin_orbit_per_eV_per_atom": 0.31, "dimensions_of_bonding": 3, "is_polar": false, "nearest_neighbours_Å": {"Zn–Sb": 2.65, "Sb–Sb": 3.02, "Y–Sb": 3.17}, "neighbours": {"Y": "8 Sb (4 at 3.17 and 4 at 3.27 Å) and 2 Zn at 3.31 Å", "Zn": "4 Sb at 2.65 Å and 4 Y at 3.31 Å", "Sb1": "4 Sb at 3.02 Å and 4 Y at 3.27 Å", "Sb2": "4 Sb at 3.02 Å and 4 Y at 3.27 Å", "Sb3": "2 Zn at 2.65 Å (107° apart) and 4 Y at 3.17 Å"}, "lowest_mixture_of_other_formulas": [{"formula": "YSb", "space_group": "Fm-3m", "share_of_atoms": 0.571, "formation_energy_eV_per_atom": -1.405, "structure_is_from": "the Materials Project"}, {"formula": "ZnSb2", "space_group": "P2_1/c", "share_of_atoms": 0.429, "formation_energy_eV_per_atom": -0.056, "structure_is_by_analogy": true}], "energy_above_that_mixture_meV_per_atom": 28}, "structure": {"cell": {"a": 4.265, "c": 10.013}, "sites": [["Y", "2g", 0, 0.5, 0.2529], ["Zn", "1a", 0, 0, 0], ["Sb", "1c", 0.5, 0.5, 0.5], ["Sb", "1d", 0, 0, 0.5], ["Sb", "2g", 0, 0.5, 0.8436]], "relaxed_in": "r²SCAN+rVV10", "before_relaxation": {"source": "a calculated one from the Alexandria database", "space_group": "P-4m2", "cell": {"a": 4.341, "c": 9.879}, "sites": [["Y", "2g", 0, 0.5, 0.2531], ["Zn", "1a", 0, 0, 0], ["Sb", "1c", 0.5, 0.5, 0.5], ["Sb", "1d", 0, 0, 0.5], ["Sb", "2g", 0, 0.5, 0.8395]]}}, "notes_on_the_results": {"notes": ["The relaxed crystal is itself among the listed phases, one built by analogy with a form of Tb₂ZnSb₄.", "No lower state came from starting with parallel spins."], "on_the_method": {"known_error": "On compounds with a large volume per atom in our tests, it missed measured formation enthalpies by 0.06 eV per atom and volumes by 1.7% on average. Its competing phases and elements may have used any of our builds. Put on one zero, their energies agreed within 0.13 meV per atom in nine of ten, but about one magnetic run in fifty ended in another state."}}, "run_times": {"relaxation_and_ground_state": ["The learned potential PET-MAD, first guess at the structure, which DFT may not use (7 atoms): 10 s on 4 vCPUs (Intel Xeon).", "r²SCAN+rVV10 single point, 5 runs (7 atoms): from 15 s (192 k-points, light settings) to 27 s (486 k-points) on 4 vCPUs (Intel Xeon), summing to 1.7 min.", "r²SCAN+rVV10 relaxation (7 atoms, 196 k-points, 6 steps): 29 s on 4 vCPUs (Intel Xeon).", "r²SCAN+rVV10 relaxation (7 atoms, 486 k-points, 6 steps): 13 s on 16 vCPUs (AMD EPYC).", "r²SCAN+rVV10 single point with band energies, 2 runs (7 atoms, 256 k-points): 10 s (bands at 126 k-points) and 11 s (bands at 380 k-points) on 16 vCPUs (AMD EPYC).", "r²SCAN+rVV10 single point with band energies, 2 runs (7 atoms, 256 k-points): 15 s (bands at 35 k-points) and 27 s (bands at 45 k-points) on 4 vCPUs (Intel Xeon).", "r²SCAN+rVV10 single point with density of states (7 atoms, 147 k-points, 1,176-point k-mesh for the density of states): 10 s on 16 vCPUs (AMD EPYC).", "r²SCAN+rVV10+SOC single point with density of states (7 atoms, 147 k-points, 1,176-point k-mesh for the density of states): 20 s on 16 vCPUs (AMD EPYC).", "Together these used 29 vCPU-minutes."]}}